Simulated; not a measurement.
{"material": "amorphous Ta₅₇Hf₂₉Al₁₄ oxide", "nominal_atomic_percent": {"Al": 4.35, "Hf": 9.02, "O": 68.9, "Ta": 17.73}, "how_its_cells_were_made": "The learned potential PET-MAD-S 1.6 cooled 6 melts of about 100 atoms (starting temperature 4300 to 4500 K) at 94 to 99 K/ps, with its pressure corrected to DFT's, to 45% of their starting temperature, and then to 300 K in a few ps. VASP, in r²SCAN+rVV10 without spin, then relaxed each glass's atoms and volume at 0 K. Springs kept the hot anions from pairing. So fast a quench leaves more disorder than a real glass has, and the composition may really crystallise or unmix.", "cell": "Number 2 of 6. One cell's values scatter about the glass's.", "atoms_in_the_cell": {"Al": 5, "Hf": 9, "O": 68, "Ta": 17}, "structure": {"method": "A learned potential's quench, last relaxed in r²SCAN+rVV10 by our DFT code.", "cubic_cell_side_angstrom": 10.843, "positions_angstrom": {"Al": [[0.92, 1.9, 8.48], [1.8, 5.04, 8.92], [10.15, 10.55, 6.19], [3.85, 0.26, 5.01], [8.42, 7.84, 6.11]], "Hf": [[2.42, 8.06, 10.2], [3.08, 6.19, 6.41], [9.04, 8.2, 10.37], [2.89, 1.94, 2.74], [9.79, 0.73, 3.28], [3.16, 2.82, 6.59], [6.0, 4.37, 9.86], [7.44, 10.22, 8.18], [0.71, 2.83, 0.61]], "O": [[4.89, 5.32, 0.34], [0.49, 6.53, 3.25], [0.81, 1.72, 2.35], [8.17, 6.09, 5.51], [3.0, 4.49, 5.14], [9.49, 2.88, 0.04], [2.92, 1.85, 4.82], [2.63, 1.43, 8.12], [4.21, 7.81, 6.86], [8.61, 9.7, 6.62], [1.07, 2.99, 6.83], [6.34, 0.71, 1.76], [0.25, 8.09, 9.58], [7.66, 8.87, 0.91], [5.32, 10.08, 4.86], [2.44, 9.62, 0.63], [7.37, 1.2, 7.41], [3.68, 8.08, 4.06], [2.89, 7.32, 1.37], [7.25, 8.3, 9.14], [4.51, 0.11, 9.77], [5.14, 2.7, 9.39], [8.54, 2.47, 2.94], [0.35, 9.05, 6.59], [10.21, 4.03, 5.02], [4.99, 9.27, 1.88], [9.52, 7.99, 4.67], [5.16, 3.59, 6.1], [9.49, 0.34, 1.22], [4.36, 7.91, 9.7], [10.67, 0.92, 7.39], [3.31, 0.02, 3.25], [8.21, 10.4, 3.34], [9.5, 1.29, 5.27], [10.84, 4.77, 0.72], [7.3, 0.82, 10.03], [3.84, 1.61, 1.0], [6.69, 7.95, 6.51], [2.94, 10.2, 6.2], [1.36, 8.91, 3.05], [4.08, 5.61, 2.91], [5.48, 9.8, 7.87], [10.81, 10.26, 4.52], [5.03, 6.15, 5.31], [6.68, 4.2, 3.8], [2.37, 9.47, 8.72], [9.21, 10.08, 9.4], [8.01, 3.37, 6.02], [9.04, 6.2, 10.57], [5.66, 5.81, 8.48], [3.05, 4.59, 7.72], [6.5, 1.5, 4.41], [0.34, 1.19, 10.08], [4.67, 1.22, 6.58], [10.08, 8.0, 1.27], [0.06, 5.47, 8.56], [2.14, 6.81, 8.21], [2.35, 3.77, 1.57], [9.74, 3.07, 8.3], [4.69, 2.93, 3.12], [1.3, 3.41, 9.57], [6.63, 8.06, 3.64], [1.25, 6.9, 5.85], [8.76, 5.52, 2.76], [7.85, 4.39, 9.25], [9.35, 7.28, 7.56], [2.22, 5.84, 10.44], [6.45, 3.14, 0.83]], "Ta": [[9.63, 4.53, 9.71], [5.59, 7.66, 8.32], [0.47, 8.26, 4.57], [8.49, 4.69, 4.5], [5.36, 1.33, 10.75], [3.6, 10.55, 7.92], [3.29, 5.45, 1.19], [5.31, 8.23, 5.02], [0.33, 7.53, 7.76], [10.02, 2.72, 6.44], [3.11, 9.12, 2.3], [6.68, 2.44, 2.6], [9.25, 0.91, 10.4], [4.75, 4.59, 4.31], [6.44, 2.13, 6.11], [10.22, 6.25, 1.84], [6.82, 9.52, 2.38]]}}, "density": {"method": "The volume that VASP's r²SCAN+rVV10 gave after the learned potential's quench.", "known_error": "It was 4% from the measured density (root mean square) in 45 oxide glasses and dense films.", "g_per_cm3": 7.69}, "thermal_conductivity": {"method": "Calculated by the harmonic theory of Allen and Feldman, in r²SCAN+rVV10 without spin, by our plane-wave PAW DFT code. That relaxed the cell's atoms again at its volume, to 0.003 eV/Å, and found its force constants by perturbation theory, at 500 eV and Γ. They were interpolated to 4×4×4 wavevectors, with the long-ranged forces of the Born charges. A mode's diffusivity sums its couplings to the others by the heat flux, and we gave that sum's delta function a Gaussian's standard deviation of 1.2 meV, which is four spacings of the lower half of the modes. The modes have Bose–Einstein statistics, and the structure is frozen at every temperature. Anharmonicity, the long free paths of sound waves, any electrons' heat and a film's interfaces are left out.", "known_error": "It usually reads low, and it failed its check on films. For about 55 bulk oxide glasses at room temperature, it gave a median 0.8 of the measured value, and 0.65 to 1.1 for eight in ten. About a quarter of those were measured as diffusivities, which we multiplied by our own heat capacities. For 19 oxide and nitride films the median was 0.8 too, but that range was 0.5 to 1.6, and it predicted the changes between one laboratory's films no better than assuming none. In–Zn and In–Ga–Zn oxides read 0.45 to 0.75, and no oxide of Hf or Zr could be checked. Other temperatures are nearly unchecked, and the cold values can be much lower still, as Si₃N₄'s was at 100 K.", "at_300_k_w_per_m_k": 0.727, "along_x_y_and_z_at_300_k_w_per_m_k": [0.695, 0.75, 0.735], "by_temperature_w_per_m_k": {"100 K": 0.354, "150 K": 0.488, "200 K": 0.592, "250 K": 0.669, "300 K": 0.727, "400 K": 0.802, "500 K": 0.846, "600 K": 0.873}}, "dielectric_response": {"method": "Perturbation theory in r²SCAN+rVV10 by our DFT code, on a shifted 2×2×2 mesh, with the ions' part from the harmonic modes at Γ. One soft mode can dominate that part in a cell.", "known_error": "These weren't themselves checked against measurements. In 356 oxide cells both constants were a median 2% above those of a method in VASP, whose static constant erred by about 25% against measured oxides. That one was 1.6 to 1.8 times too high for five of nine films with much La or Zr, and only 0.4 to 0.6 of the four highest measured constants, those of Nb₂O₅, SrTa₂O₆, LaLuO₃ and a bismuth borate.", "electronic_dielectric_constant": 4.13, "static_dielectric_constant": 17.2, "mean_born_charges_e": {"Al": 3.14, "Hf": 5.3, "O": -2.39, "Ta": 5.82}}, "run_times": ["r²SCAN+rVV10 relaxation, perturbation theory with a field and Allen–Feldman sums in our DFT code (99 atoms): 601 s on 16 vCPUs (AMD EPYC)."]}